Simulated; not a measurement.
{"formula": "CdInAsS", "space_group": "R3m", "property": "piezoelectric response", "method": {"name": "r²SCAN+rVV10, from the Berry phases and stresses of strained cells, the Born charges and the vibrations at Γ, at 0 K, with the response to a field in r²SCAN", "program": "dft", "known_error": "In our tests of r²SCAN on three crystals like wurtzite, d₃₃ was 2 to 20% from the measured one, and a soft crystal's coefficients, or those whose electrons' and atoms' parts largely cancel, can be much further off."}, "notes": ["The coefficients are the independent ones of one domain, in Voigt's notation, with x along a and y in the plane of a and b. e is for a held strain, and d for a free crystal."], "caution": "Some of these results are doubtful; see the notes after them.", "values": {"largest_longitudinal_e_C_per_m2": 0.24, "largest_longitudinal_d_pC_per_N": 3.1, "largest_shear_d_pC_per_N": 4.3, "size_of_hydrostatic_d_pC_per_N": 1.2, "largest_longitudinal_g_mV_m_per_N": 30.3, "largest_thickness_coupling_k2_percent": 0.6, "largest_shear_thickness_coupling_k2_percent": 0.6, "largest_clamped_film_e31f_C_per_m2": 0.14, "largest_harvesting_figure_GPa": 0.2, "e_C_per_m2": {"e15": 0.07, "e22": 0.09, "e31": 0.01, "e33": -0.24}, "d_pC_per_N": {"d15": 2.2, "d22": 1.4, "d31": 0.9, "d33": -3.1}, "elastic_constants_GPa": {"C11": 98.8, "C12": 45.2, "C13": 39.1, "C33": 103, "C44": 18.9, "C14": -8.7}}, "structure": {"cell": {"a": 4.232, "c": 20.628}, "sites": [["Cd", "3a", 0, 0, 0], ["In", "3a", 0, 0, 0.4981], ["As", "3a", 0, 0, 0.8733], ["S", "3a", 0, 0, 0.3753]], "relaxed_in": "r²SCAN+rVV10", "starting_structure": "a calculated one, made by putting other elements into a structure from the Materials Project or the Crystallography Open Database and relaxing it with the learned potential PET-OMat"}, "ground_state": {"method": "r²SCAN+rVV10", "program": "dft", "energy_above_hull_meV_per_atom": 20, "magnetic_order": "none"}, "notes_on_the_results": {"notes": ["The longitudinal e is largest in size along c, at −0.24 C/m². Of that, +0.85 comes from the electrons with the atoms held, and −1.09 from the atoms' shifts.", "A plate's most nearly longitudinal thickness vibration has a coupling k² of up to 0.6%, with the plate's normal along c. Along it, the static permittivity with the cell held is 11.4, and the stiffness against stretching is 103 GPa. A shear thickness vibration's k² is up to 0.6%, with the normal along (x, y, z) = (0.00, 0.59, 0.81). Its motion is along (x, y, z) = (0.00, 0.80, −0.60), with an e of 0.14 C/m² in size and a stiffness at zero field of 32.3 GPa. The static permittivity along that normal is 11.8.", "In a film that its substrate holds in the plane, the transverse coefficient e₃₁,f, which is the charge on its faces for a stretch in the plane, is up to 0.14 C/m² in size, with the film's normal along (x, y, z) = (0.00, 0.93, 0.36). With that normal, e₃₁,f is −0.14 C/m² for a stretch along (x, y, z) = (0.00, −0.36, 0.93), against −0.13 for one across that. Of the −0.14, +0.74 comes from the electrons with the atoms held, and −0.88 from the atoms' shifts. The harvesting figure e₃₁,f²/ε is up to 0.2 GPa, with the normal along (x, y, z) = (0.00, 0.93, 0.36), where the film's relative permittivity is 12.3.", "In size, the largest longitudinal d is 3.1 pC/N, along c. The largest voltage coefficient g of a plate with electrodes on its faces, which is d over the free crystal's permittivity, both along its normal, is 30.3 mV m/N, along c. The largest shear coefficient of any cut is 4.3 pC/N in size, with the field along (x, y, z) = (0.00, 0.57, 0.82), and the shear in a plane that contains the field. The hydrostatic coefficient, which is the polarisation that an equal pressure on all sides gives, is 1.2 pC/N in size. For a field along the polar axis, in whichever sense gives the larger result, the least of the three principal strain coefficients is −0.9 pC/N.", "The electrons' and the atoms' parts largely cancel, so e and the figures that follow from it are rough.", "The remaining notes are on the crystal's structure and ground state.", "At its size, the gap in r²SCAN+rVV10 is typically 20 to 40% too narrow, by our tests, and can be under half the real one."]}, "run_times": {"this_property": ["r²SCAN+rVV10 finite-difference Γ-point phonons with their ground state (4 atoms, 392 k-points): 17 s on 16 vCPUs (AMD EPYC).", "r²SCAN DFPT permittivity and Born charges with their ground state (4 atoms, 392 k-points, further k-points of its own for the field's response): 1.8 min on 4 vCPUs (Intel Xeon 6975P-C).", "r²SCAN+rVV10 single point with Berry-phase polarisation (4 atoms, 11×11×11 k-mesh): 34 s on 4 vCPUs (AMD EPYC).", "r²SCAN+rVV10 single point with Berry-phase polarisation, 4 runs (4 atoms, 11×11×11 k-mesh): 31 to 34 s each on 16 vCPUs (AMD EPYC), summing to 2.1 min.", "Together these used 48 vCPU-minutes."]}}